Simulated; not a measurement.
{"material": "amorphous Sc₂O₃", "defect": "interstitial Cu", "method": "These results are calculated by density functional theory, in the hybrid HSE06 unless a key names another functional. The film is modelled by 6 periodic cells, with no surface, which were chosen from 11 for a low energy and a wide gap. First the learned potential PET-MAD-S 1.6 quenched them from the melt at about 300 K/ps, with springs to keep hot anions from pairing. r²SCAN then aged each by keeping whichever of over 100 local disturbances lowered it, and r²SCAN+rVV10 relaxed it to zero stress. Plain r²SCAN then relaxed its atoms once more. Each site is a random hollow of a cell. The film only relaxes about the defect, and isn't melted or annealed with it, so an impurity that was there during growth may be bonded otherwise. The search can move the defect by a bond or more, and to another place at each charge. Our plane-wave PAW DFT code relaxed each charge at fixed volume and spin, first in r²SCAN (500 eV) from distorted starts and from the neighbouring charges' structures, and then in HSE06 (450 eV) from the best of those, at Γ. Spin–orbit coupling and zero-point motion are left out. Charged cells have Kumagai and Oba's correction, and vertical levels that of Gake et al., both in our own code, with the film's dielectric constants from perturbation theory in r²SCAN, at Γ in one to three of its cells.", "known_error": "In our tests, mostly on vacancies, H and main-group guests in oxides and nitrides, a site's thermodynamic level in HSE06 moved by 0.05 eV in VASP at the same structures (root mean square), by 0.2 in a cell four times as large, and by 0.2 with 60% more starts, which moved a mean of six sites by 0.1. Most hardly moved, and a few by 1 eV or more. Those starts moved HSE06's vertical levels by 0.4 eV, and formation energies in both HSE06 and r²SCAN by 0.2, apart from two sites in Si₃N₄. Where we compared them, HSE06's gaps of such cells lay from about 1.5 eV under measured ones (SiO₂ and AlN) to about 1 over (Nb₂O₅), so whether a level near an edge is in a real film's gap isn't settled.", "check_against_measurements": "In HSE06, eleven vertical levels in amorphous oxides were 0.9 eV from measured absorption, photoemission and detrapping energies (root mean square), which misses our bar of 0.6, though an absorption also has the attraction that these leave out. The error in a change was 1.2 eV, against 2.1 for predicting none. HSE06's thermodynamic levels in two silicate glasses failed against redox potentials in melts: under 80% of pairs were in order, and changes were worse than predicting none. A melt compensates each charge and these cells don't, and the errors follow the defect's charge, by about 1 eV for each unit.", "definitions": "A level is the Fermi level at which two relaxed charges are equal in energy, whatever barrier lies between them. A vertical level keeps the atoms of its first charge, and has no attraction between electron and hole. Each method's edges are its own highest filled and lowest empty levels of the same cell with nothing added. They can be tail states, and they and the film's own traps can lie on the miscoordinated atoms that a fast quench leaves. U is the level at which a charge gains an electron less that at which it loses one. It is given only at sites where every carrier is on or beside the defect, and the spin on the Cu changes in both steps with no bond between anions made or broken, so its mean needn't be the difference of the mean levels. A carrier counts as spread if under about half of it lies in a sphere of 15 atoms' volume. So small a cell can't hold a shallow, hydrogen-like state. A state with no unpaired electron is spin-restricted. Each method has its own state of each charge, which is the lowest that it found, except that one with a spread carrier has to be 0.7 eV lower to count, and one with a carrier trapped elsewhere 0.5 eV. Charges that weren't tried can be lower, as the film itself can trap further carriers. A bond is any contact within 0.45 Å of the covalent radii's sum that no third atom bridges at over 80°. Formation energies have the Fermi level at the method's own valence edge, and exchange atoms with fcc Cu. They leave out what the glass itself gained, where undoing the defect shows a gain. If the Cu held all the change, its formal valence would be the charge. An atom's spin or share is that in its Voronoi cell.", "charges_tried": ["+3", "+2", "+1", "0", "−1"], "site": "2 of 6", "place_angstrom": [2.35, 0.75, 10.38], "the_host_cells_atoms_by_number_of_bonds_in_r2scan": {"O": {"3": 11, "4": 45, "5": 7}, "Sc": {"5": 8, "6": 30, "7": 4}}, "structure_before_relaxing_made_from_the_r2scan_host": {"lattice_angstrom": [[10.679, -0.24, -0.028], [-0.235, 10.701, 0.098], [-0.025, 0.101, 10.913]], "positions_angstrom": {"O1": [5.92, 8.95, 7.25], "O2": [6.5, 0.96, 1.56], "O3": [4.73, 3.15, 10.09], "O4": [3.81, 9.25, 5.46], "O5": [9.81, 4.94, 9.51], "O6": [1.84, 2.61, 9.66], "O7": [7.62, 6.35, 4.8], "O8": [2.94, 4.02, 7.15], "O9": [4.9, 6.62, 2.49], "O10": [10.43, 7.69, 9.77], "O11": [0.27, 3.4, 7.5], "O12": [9.78, 7.19, 1.46], "O13": [8.66, 9.43, 6.65], "O14": [5.4, 3.87, 2.18], "O15": [4.37, 1.11, 4.86], "O16": [0.79, 4.89, 5.34], "O17": [3.0, 8.47, 8.51], "O18": [10.64, 4.6, 1.45], "O19": [6.37, 9.04, 4.39], "O20": [2.04, 5.55, 9.33], "O21": [6.69, 1.15, 6.98], "O22": [1.56, 1.5, 5.84], "O23": [7.28, 8.79, 1.49], "O24": [6.85, 0.42, 9.81], "O25": [7.48, 5.99, 2.14], "O26": [5.34, 8.42, 10.46], "O27": [2.29, 5.14, 2.94], "O28": [6.1, 3.7, 5.0], "O29": [8.24, 4.05, 6.85], "O30": [1.29, 0.36, 8.32], "O31": [7.5, 6.68, 7.44], "O32": [1.8, 9.59, 10.68], "O33": [0.9, 9.57, 5.97], "O34": [9.41, 0.89, 8.47], "O35": [2.54, 3.85, 0.85], "O36": [9.06, 3.63, 4.31], "O37": [9.48, 1.37, 5.72], "O38": [9.7, -0.19, 11.23], "O39": [3.92, 1.31, 7.78], "O40": [8.08, 3.59, 1.12], "O41": [8.03, 8.69, 9.21], "O42": [1.45, 1.08, 0.92], "O43": [2.27, 7.43, 3.95], "O44": [7.36, 2.96, 9.67], "O45": [1.53, 10.26, 3.21], "O46": [9.19, 9.48, 3.32], "O47": [4.82, 6.32, 5.17], "O48": [4.97, 6.29, 7.97], "O49": [2.33, 6.69, 6.5], "O50": [10.19, 6.74, 4.07], "O51": [10.32, 6.41, 6.93], "O52": [7.57, 6.5, 10.36], "O53": [10.01, 2.49, 10.49], "O54": [8.98, 1.26, 2.2], "O55": [6.88, 1.05, 4.25], "O56": [2.14, 6.92, 0.93], "O57": [3.67, 1.61, 2.14], "O58": [4.33, 9.41, 2.17], "O59": [0.57, 2.4, 3.29], "O60": [5.45, 3.69, 7.64], "O61": [4.99, 5.65, 10.79], "O62": [4.11, 0.42, 10.58], "O63": [3.42, 3.53, 4.47], "Sc64": [9.56, 3.13, 2.46], "Sc65": [4.39, 2.8, 6.05], "Sc66": [9.19, 6.71, 8.6], "Sc67": [9.34, 5.32, 5.41], "Sc68": [2.61, 10.26, 1.5], "Sc69": [2.02, 2.23, 7.72], "Sc70": [4.03, 4.77, 8.87], "Sc71": [5.4, 2.01, 3.08], "Sc72": [3.97, 7.75, 6.91], "Sc73": [6.36, 5.16, 6.64], "Sc74": [5.76, 1.93, 8.77], "Sc75": [3.26, 2.12, 0.15], "Sc76": [9.01, 8.55, 0.05], "Sc77": [5.55, 10.08, 0.5], "Sc78": [1.72, 7.7, 9.99], "Sc79": [8.94, 5.42, 0.62], "Sc80": [-0.39, 10.89, 6.84], "Sc81": [1.17, 5.24, 7.44], "Sc82": [2.37, 3.09, 2.8], "Sc83": [7.77, 2.39, 5.55], "Sc84": [7.61, 10.4, 8.22], "Sc85": [6.18, 7.11, 0.94], "Sc86": [0.82, 4.22, 10.56], "Sc87": [7.37, 8.13, 5.98], "Sc88": [0.87, 7.71, 5.48], "Sc89": [8.61, 7.55, 3.05], "Sc90": [3.53, 5.56, 1.33], "Sc91": [5.51, 10.53, 5.68], "Sc92": [6.29, 7.58, 8.94], "Sc93": [2.85, 10.33, 9.07], "Sc94": [9.14, 3.12, 8.57], "Sc95": [0.04, 0.42, 2.34], "Sc96": [6.23, 3.95, 0.29], "Sc97": [0.89, 6.57, 2.48], "Sc98": [4.29, 8.16, 3.73], "Sc99": [7.44, 10.43, 3.02], "Sc100": [6.1, 5.31, 3.58], "Sc101": [2.54, -0.04, 4.89], "Sc102": [2.83, 5.45, 4.86], "Sc103": [0.22, 2.91, 5.29], "Sc104": [8.21, 1.5, 0.21], "Sc105": [0.36, 1.0, 10.06], "Cu106": [2.35, 0.75, 10.38]}}, "gap_in_hse06_ev": 5.66, "gap_in_r2scan_ev": 4.41, "levels": [{"charges": "+3/+2", "above_valence_edge_in_hse06_ev": 1.08, "below_conduction_edge_in_hse06_ev": 4.59, "above_valence_edge_in_r2scan_ev": 0.81}, {"charges": "+2/+1", "above_valence_edge_in_hse06_ev": 2.75, "below_conduction_edge_in_hse06_ev": 2.91, "above_valence_edge_in_r2scan_ev": 1.98}, {"charges": "+1/0", "above_valence_edge_in_hse06_ev": 4.63, "below_conduction_edge_in_hse06_ev": 1.03, "above_valence_edge_in_r2scan_ev": 3.84}, {"charges": "0/−1", "above_valence_edge_in_hse06_ev": 3.94, "below_conduction_edge_in_hse06_ev": 1.73, "above_valence_edge_in_r2scan_ev": 3.06}, {"charges": "+1/−1", "above_valence_edge_in_hse06_ev": 4.28, "below_conduction_edge_in_hse06_ev": 1.38, "above_valence_edge_in_r2scan_ev": 3.45}], "vertical_levels": [{"from_charge": "+3", "to_charge": "+2", "above_valence_edge_in_hse06_ev": 2.27, "below_conduction_edge_in_hse06_ev": 3.4}, {"from_charge": "+2", "to_charge": "+3", "above_valence_edge_in_hse06_ev": -0.1, "below_conduction_edge_in_hse06_ev": 5.77, "notes_on_hse06": ["Here it lies within the valence band."]}, {"from_charge": "+2", "to_charge": "+1", "above_valence_edge_in_hse06_ev": 4.2, "below_conduction_edge_in_hse06_ev": 1.47}, {"from_charge": "+1", "to_charge": "+2", "above_valence_edge_in_hse06_ev": 0.27, "below_conduction_edge_in_hse06_ev": 5.4}, {"from_charge": "0", "to_charge": "+1", "above_valence_edge_in_hse06_ev": 2.61, "below_conduction_edge_in_hse06_ev": 3.06}, {"from_charge": "0", "to_charge": "−1", "above_valence_edge_in_hse06_ev": 4.94, "below_conduction_edge_in_hse06_ev": 0.72}, {"from_charge": "−1", "to_charge": "0", "above_valence_edge_in_hse06_ev": 2.89, "below_conduction_edge_in_hse06_ev": 2.77}], "u_by_charge_in_hse06_ev": {"+2": 1.68, "+1": 1.88, "0": -0.69}, "states_in_hse06": [{"charge": "+3", "unpaired_electrons": 0, "carriers": "on or beside the defect", "lowest_of_the_charges_tried_at_fermi_levels": "below 1.08 eV", "formation_energy_in_r2scan_ev": -3.61, "correction_included_in_hse06_ev": 1.27, "bonds_of_the_added_Cu": "O at 1.76, O at 1.79, O at 1.85, O at 1.90 Å", "unpaired_electrons_tried_in_either_method": [0, 2], "starts": {"HSE06": 1, "r²SCAN": 12}, "largest_force_ev_per_angstrom": 0.014, "relaxed_positions_of_atoms_that_moved_over_0.15_angstrom": {"O1": [6.12, 8.88, 7.18], "O4": [4.0, 9.19, 5.32], "O5": [9.97, 5.5, 9.66], "O6": [1.83, 2.78, 9.63], "O7": [7.54, 6.21, 5.06], "O10": [10.42, 8.58, 9.93], "O12": [9.98, 7.18, 1.19], "O13": [8.99, 9.13, 7.14], "O14": [5.31, 3.99, 2.1], "O17": [3.35, 8.53, 8.37], "O19": [7.19, 8.99, 4.41], "O20": [2.21, 5.62, 9.24], "O23": [7.08, 8.91, 1.44], "O25": [7.52, 6.22, 2.3], "O26": [5.15, 8.3, 10.46], "O31": [7.7, 6.6, 7.68], "O32": [2.21, 9.04, 10.71], "O35": [2.43, 3.74, 0.94], "O37": [9.52, 1.23, 5.65], "O38": [9.44, 0.2, 11.06], "O41": [7.92, 8.6, 9.54], "O42": [1.42, 0.84, 0.72], "O43": [2.12, 7.45, 3.88], "O45": [1.58, 10.44, 3.25], "O46": [9.32, 9.43, 2.63], "O47": [4.71, 6.34, 5.06], "O52": [7.1, 6.09, 10.56], "O53": [9.99, 2.78, 10.39], "O56": [2.04, 6.72, 0.93], "O61": [4.54, 5.74, 10.71], "Sc66": [9.45, 7.28, 8.58], "Sc70": [4.03, 4.65, 8.75], "Sc72": [4.13, 7.67, 6.75], "Sc73": [6.56, 5.08, 6.73], "Sc76": [8.93, 8.91, 0.39], "Sc78": [3.29, 7.37, 10.04], "Sc86": [0.88, 4.44, 10.58], "Sc87": [7.61, 8.04, 6.17], "Sc89": [8.49, 7.68, 3.26], "Sc90": [3.6, 5.29, 1.52], "Sc91": [5.66, 10.46, 5.62], "Sc92": [6.37, 7.4, 9.03], "Sc95": [0.11, 0.56, 2.29], "Sc96": [6.23, 4.12, 0.15], "Sc97": [0.82, 6.41, 2.61], "Sc98": [4.01, 8.02, 3.64], "Sc99": [7.52, 10.52, 2.91], "Sc102": [2.82, 5.3, 4.97], "Sc104": [8.12, 1.66, 0.25], "Sc105": [0.22, 1.23, 9.97], "Cu106": [1.04, -2.69, 11.01]}}, {"charge": "+2", "unpaired_electrons": 1, "carriers": "on or beside the defect", "lowest_of_the_charges_tried_at_fermi_levels": "above 1.08 eV and below 2.75 eV", "formation_energy_in_r2scan_ev": -2.81, "correction_included_in_hse06_ev": 0.71, "bonds_of_the_added_Cu": "O at 1.83, O at 1.89, O at 1.92, O at 2.08 Å", "atoms_with_most_spin": [{"atom": "Cu106", "spin": 0.67}, {"atom": "O32", "spin": 0.11, "from_the_added_atom_angstrom": 1.9, "bonds": "Cu at 1.89, Sc at 2.07, Sc at 2.13, Sc at 2.17 Å"}], "unpaired_electrons_tried_in_either_method": [1], "starts": {"HSE06": 1, "r²SCAN": 17}, "largest_force_ev_per_angstrom": 0.024, "relaxed_positions_of_atoms_that_moved_over_0.15_angstrom": {"O1": [6.09, 8.86, 7.14], "O4": [3.96, 9.18, 5.32], "O5": [9.95, 5.48, 9.67], "O6": [1.84, 2.8, 9.62], "O7": [7.51, 6.15, 5.09], "O10": [10.35, 8.52, 9.82], "O12": [9.81, 7.21, 1.31], "O13": [8.95, 9.12, 7.09], "O17": [3.33, 8.52, 8.38], "O19": [7.11, 8.99, 4.4], "O20": [2.2, 5.62, 9.23], "O23": [7.13, 8.88, 1.43], "O25": [7.46, 6.18, 2.33], "O26": [5.15, 8.3, 10.48], "O27": [2.25, 5.04, 3.07], "O31": [7.66, 6.59, 7.67], "O32": [2.28, 9.08, 10.77], "O35": [2.41, 3.73, 0.96], "O37": [9.51, 1.22, 5.67], "O38": [9.5, 0.18, 11.11], "O41": [7.84, 8.62, 9.5], "O42": [1.46, 0.85, 0.69], "O43": [2.09, 7.48, 3.85], "O45": [1.6, 10.45, 3.22], "O46": [9.34, 9.49, 2.75], "O47": [4.67, 6.34, 5.05], "O52": [7.1, 6.1, 10.56], "O53": [10.0, 2.77, 10.4], "O56": [2.05, 6.62, 0.9], "O61": [4.54, 5.74, 10.71], "O63": [3.52, 3.43, 4.43], "Sc66": [9.43, 7.29, 8.55], "Sc70": [4.01, 4.65, 8.76], "Sc72": [4.11, 7.67, 6.75], "Sc73": [6.56, 5.07, 6.74], "Sc76": [8.93, 8.89, 0.27], "Sc78": [3.27, 7.39, 10.09], "Sc85": [6.11, 7.15, 1.08], "Sc86": [0.88, 4.46, 10.58], "Sc87": [7.58, 8.02, 6.11], "Sc90": [3.57, 5.29, 1.51], "Sc91": [5.66, 10.42, 5.59], "Sc92": [6.34, 7.38, 9.02], "Sc95": [0.11, 0.57, 2.25], "Sc96": [6.23, 4.12, 0.16], "Sc97": [0.83, 6.4, 2.58], "Sc98": [4.0, 8.01, 3.64], "Sc102": [2.82, 5.26, 4.99], "Sc104": [8.13, 1.65, 0.25], "Sc105": [0.23, 1.24, 9.96], "Cu106": [1.01, -2.72, 10.98]}}, {"charge": "+1", "unpaired_electrons": 0, "carriers": "on or beside the defect", "lowest_of_the_charges_tried_at_fermi_levels": "above 2.75 eV and below 4.28 eV", "formation_energy_in_r2scan_ev": -0.83, "correction_included_in_hse06_ev": 0.28, "bonds_of_the_added_Cu": "O at 1.82, O at 1.85 Å", "other_minima": [{"uncorrected_energy_over_this_in_hse06_ev": 0.19, "unpaired_electrons": 0}], "unpaired_electrons_tried_in_either_method": [0, 2], "starts": {"HSE06": 2, "r²SCAN": 18}, "largest_force_ev_per_angstrom": 0.022, "relaxed_positions_of_atoms_that_moved_over_0.15_angstrom": {"O32": [1.94, 9.47, 10.7], "Sc78": [1.9, 7.58, 10.03], "Sc80": [-0.46, 10.95, 6.7], "Cu106": [0.52, -1.35, 8.7]}}, {"charge": "0", "unpaired_electrons": 1, "carriers": "on or beside the defect", "formation_energy_in_r2scan_ev": 3.01, "bonds_of_the_added_Cu": "O at 1.99, O at 2.00, O at 2.13, Sc at 2.66, Sc at 2.82 Å", "atoms_with_most_spin": [{"atom": "Cu106", "spin": 0.33}, {"atom": "Sc66", "spin": 0.2, "from_the_added_atom_angstrom": 2.8, "bonds": "O at 2.00, O at 2.04, O at 2.06, O at 2.13, O at 2.20, Cu at 2.82 Å"}], "other_minima": [{"uncorrected_energy_over_this_in_hse06_ev": 0.14, "unpaired_electrons": 1}], "unpaired_electrons_tried_in_either_method": [1], "starts": {"HSE06": 2, "r²SCAN": 24}, "largest_force_ev_per_angstrom": 0.047, "relaxed_positions_of_atoms_that_moved_over_0.15_angstrom": {"O5": [10.01, 4.75, 9.39], "O7": [7.47, 6.22, 5.08], "O9": [4.64, 6.57, 2.49], "O10": [10.19, 7.35, 10.03], "O12": [9.61, 7.13, 1.54], "O13": [8.74, 9.17, 6.86], "O19": [6.6, 9.1, 4.46], "O25": [7.2, 6.2, 2.45], "O27": [2.14, 5.13, 2.93], "O31": [7.58, 6.68, 7.64], "O40": [8.16, 3.74, 1.02], "O41": [7.96, 8.69, 9.38], "O43": [2.09, 7.43, 3.92], "O47": [4.61, 6.51, 5.11], "O50": [10.04, 6.7, 4.09], "O52": [7.27, 6.26, 10.6], "O56": [2.0, 7.02, 0.97], "O61": [4.79, 5.71, 10.78], "Sc66": [9.35, 7.56, 8.23], "Sc73": [6.56, 5.09, 6.79], "Sc76": [8.92, 8.58, 0.25], "Sc79": [9.18, 5.5, 0.16], "Sc85": [6.02, 7.14, 1.09], "Sc87": [7.27, 8.05, 6.06], "Sc89": [8.47, 7.59, 3.12], "Sc90": [3.35, 5.61, 1.27], "Sc92": [6.29, 7.41, 9.1], "Sc96": [6.32, 4.17, 0.27], "Sc97": [0.72, 6.56, 2.46], "Sc98": [4.02, 8.1, 3.7], "Sc100": [5.92, 5.34, 3.68], "Cu106": [1.41, -1.71, 7.64]}}, {"charge": "−1", "unpaired_electrons": 0, "carriers": "on or beside the defect", "lowest_of_the_charges_tried_at_fermi_levels": "above 4.28 eV", "formation_energy_in_r2scan_ev": 6.06, "correction_included_in_hse06_ev": -0.2, "bonds_of_the_added_Cu": "O at 2.09, O at 2.15, O at 2.17, Sc at 2.54, Sc at 2.60, Sc at 2.70 Å", "other_minima": [{"uncorrected_energy_over_this_in_hse06_ev": 0.36, "unpaired_electrons": 0}], "unpaired_electrons_tried_in_either_method": [0], "starts": {"HSE06": 2, "r²SCAN": 19}, "largest_force_ev_per_angstrom": 0.028, "relaxed_positions_of_atoms_that_moved_over_0.15_angstrom": {"O5": [10.02, 4.7, 9.39], "O7": [7.43, 6.14, 5.12], "O9": [4.55, 6.53, 2.5], "O10": [10.12, 7.27, 10.09], "O12": [9.54, 7.09, 1.59], "O13": [8.65, 9.12, 6.84], "O14": [5.6, 3.83, 2.2], "O19": [6.66, 9.05, 4.45], "O22": [1.89, 1.76, 5.68], "O25": [7.11, 6.21, 2.52], "O27": [2.07, 5.18, 2.93], "O29": [8.29, 3.89, 6.86], "O30": [1.38, 0.38, 8.2], "O31": [7.54, 6.63, 7.67], "O32": [1.63, 9.66, 10.55], "O33": [0.89, 9.73, 5.8], "O34": [9.39, 0.71, 8.44], "O37": [9.53, 1.24, 5.64], "O40": [8.17, 3.7, 1.02], "O41": [7.94, 8.64, 9.41], "O43": [2.03, 7.46, 3.99], "O46": [9.26, 9.51, 3.19], "O47": [4.58, 6.57, 5.11], "O50": [10.01, 6.75, 4.15], "O51": [10.2, 6.28, 6.86], "O52": [7.23, 6.2, 10.66], "O53": [10.06, 2.33, 10.44], "O56": [1.94, 7.15, 1.01], "O61": [4.75, 5.7, 10.81], "O63": [3.63, 3.8, 4.37], "Sc66": [9.36, 7.52, 8.26], "Sc73": [6.6, 5.02, 6.81], "Sc76": [8.9, 8.54, 0.28], "Sc78": [1.51, 7.71, 9.98], "Sc79": [9.18, 5.48, 0.16], "Sc80": [-0.53, 10.76, 6.9], "Sc84": [7.49, 10.31, 8.32], "Sc85": [5.96, 7.11, 1.14], "Sc86": [0.85, 4.05, 10.53], "Sc87": [7.2, 7.98, 6.09], "Sc88": [0.71, 7.76, 5.57], "Sc89": [8.41, 7.59, 3.17], "Sc90": [3.25, 5.67, 1.23], "Sc92": [6.27, 7.35, 9.14], "Sc96": [6.31, 4.14, 0.3], "Sc97": [0.67, 6.61, 2.51], "Sc98": [3.96, 8.09, 3.71], "Sc100": [5.83, 5.28, 3.72], "Sc102": [2.66, 5.52, 4.86], "Sc105": [0.43, 0.82, 10.04], "Cu106": [1.28, -1.72, 7.74]}}]}